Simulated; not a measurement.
{"formula": "Ti5Mo3", "space_group": "Pmm2", "property": "relaxed structure and formation energy", "method": {"name": "r²SCAN", "program": "dft", "known_error": "On alloys and other crystals with few anions or none in our tests, it missed measured formation enthalpies by 0.05 eV per atom and volumes by 1.5% on average. Its competing phases and elements may have used one too. Put on one zero, their energies agreed within 0.13 meV per atom in nine of ten, but about one magnetic run in fifty ended in another state."}, "notes": ["A learned potential took the relaxation's first steps, and DFT finished it. No distortion of lower symmetry was looked for, except any that an order of spins or orbitals brings, so the crystal may be unstable against one.", "The hull is built from a list of measured and predicted phases of these elements, in the same method. Most of those were relaxed by a learned potential and then loosely by DFT, which in a few left the potential's cell as it was.", "In our tests the cohesive energies of 22 transition metals missed by 0.4 eV per atom on average, and a compound carries its elements' errors in proportion.", "The states at the Fermi level are averaged over about 0.1 eV.", "A label such as Ti1 counts that element's sites, in the structure's order.", "The formation energy is relative to ω-Ti (lower in r²SCAN than its usual form) and bcc Mo.", "Our list of phases has no other structure of this formula, so none was compared."], "structure": {"cell": {"a": 3.176, "b": 6.358, "c": 6.476}, "sites": [["Ti", "1a", 0, 0, 0], ["Ti", "1a", 0, 0, 0.4574], ["Ti", "1b", 0, 0.5, 0.001], ["Ti", "2h", 0.5, 0.2653, 0.7213], ["Mo", "1b", 0, 0.5, 0.4736], ["Mo", "2h", 0.5, 0.2532, 0.2384]], "relaxed_in": "r²SCAN", "before_relaxation": {"source": "a calculated one from the Alexandria database", "space_group": "Pmm2", "cell": {"a": 3.185, "b": 6.366, "c": 6.478}, "sites": [["Ti", "1a", 0, 0, 0], ["Ti", "1a", 0, 0, 0.4597], ["Ti", "1b", 0, 0.5, 0.0011], ["Ti", "2h", 0.5, 0.2628, 0.7241], ["Mo", "1b", 0, 0.5, 0.4773], ["Mo", "2h", 0.5, 0.2528, 0.2381]]}}, "values": {"formation_energy_eV_per_atom": -0.035, "energy_above_hull_meV_per_atom": 60, "cohesive_energy_eV_per_atom": 5.07, "band_gap_eV": 0.0, "states_at_fermi_level_per_eV_per_atom": 1.42, "unenhanced_sommerfeld_coefficient_mJ_per_K2_per_mol_of_atoms": 3.34, "density_g_per_cm3": 6.69, "volume_Å3_per_atom": 16.35, "magnetic_order": "none", "dimensions_of_bonding": 3, "is_polar": true, "nearest_neighbours_Å": {"Ti–Mo": 2.67, "Mo–Mo": 2.7}, "neighbours": {"Ti1": "4 Mo at 2.74 Å and 9 Ti (4 at 2.94, 1 at 2.96 and 4 at 3.18 Å)", "Ti2": "6 Mo (4 at 2.67 and 2 at 3.18 Å) and 7 Ti (4 at 2.88, 1 at 2.96 and 2 at 3.18 Å)", "Ti3": "6 Mo (4 at 2.71, 1 at 3.06 and 1 at 3.42 Å) and 8 Ti (4 at 2.83 and 4 at 3.18 Å)", "Ti4": "4 Mo (2 at 2.71, 1 at 3.13 and 1 at 3.35 Å) and 10 Ti at 2.83 to 3.37 Å", "Mo1": "6 Mo (4 at 2.70 and 2 at 3.18 Å) and 8 Ti (4 at 2.71 and 4 at 3.06 to 3.42 Å)", "Mo2": "8 Ti (6 at 2.67 to 2.74 and 2 at 3.13 to 3.35 Å) and 6 Mo (2 at 2.70 and 4 at 3.14 to 3.22 Å)"}, "lowest_mixture_of_other_formulas": [{"formula": "Ti3Mo2", "space_group": "R-3m", "share_of_atoms": 0.625, "formation_energy_eV_per_atom": -0.101, "structure_is_by_analogy": true}, {"formula": "Ti2Mo", "space_group": "C2/m", "share_of_atoms": 0.375, "formation_energy_eV_per_atom": -0.087, "structure_is_by_analogy": true}], "energy_above_that_mixture_meV_per_atom": 60}, "measured": ["Measured on Ti0.625Mo0.375 (alloy, bcc, Im-3m): band gap 0 eV (a metal, no gap)."], "notes_on_the_results": {"notes": ["The relaxed crystal is itself among the listed phases, one from Alexandria.", "No lower state came from starting with parallel or opposed spins. The first, coarse run had moments, which died in the relaxation."]}, "run_times": {"relaxation_and_ground_state": ["The learned potential PET-MAD, first guess at the structure, which DFT may not use (8 atoms): 23 s on 4 vCPUs (AMD EPYC).", "r²SCAN single point, 23 runs (8 atoms): from 15 s (280 k-points, light settings) to 95 s (270 k-points, spin-polarised, light settings) on 4 vCPUs, summing to 17 min.", "r²SCAN single point, 4 runs (16 atoms, spin-polarised): from 21 s (128 k-points, light settings) to 78 s (320 k-points) on 16 vCPUs (AMD EPYC), summing to 2.8 min.", "r²SCAN relaxation, 5 runs: from 20 s (8 atoms, 640 k-points, 6 steps) to 3.1 min (16 atoms, 320 k-points, spin-polarised, 6 steps) on 16 vCPUs (AMD EPYC), summing to 6.3 min.", "r²SCAN single point with band energies (8 atoms, 350 k-points, bands at 307 k-points): 19 s on 16 vCPUs (AMD EPYC).", "Together these used 3.7 vCPU-hours."]}}